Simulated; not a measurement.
{"material": "amorphous SiO₂/largely crystalline HfO₂ with an oxide layer of 75% Ag and 25% Be", "family": "dipole layers between amorphous silica and largely crystalline hafnia", "design": {"dopant": "Be", "codopant": "Ag", "share": 75}, "added_cations_1e14_per_cm2": {"Ag": 5.44, "Be": 1.81}, "method": "Learned potentials made this structure. NEP89 quenched the two films, and PET-MAD relaxed them, and then, with every mass set to 25 u, melted the middle of the stack at 5000 K, held it at 3200 K for 4.5 ps, cooled it to 1400 K in 9 ps and then to 100 K, and relaxed it. r²SCAN at 500 eV (PAW, Γ point, dipole correction) then relaxed it for up to 12 steps, towards 0.12 eV/Å. Atoms tagged 0 stayed where the potentials put them, and those tagged 2 moved as one body. The undoped stacks' and crystalline oxides' values were calculated beforehand in the DFT code, with the same PAW files. A threshold shift is the vacuum step of a blank, which is the same stack with a layer of HfO₂, less this stack's.", "check_against_measurements": "This method missed its check: for six elements, differences between mean shifts were 0.32 V off, where 0.25 was allowed and predicting no change gives 0.44. That supports a large change's direction, and not its size. The other quantities are unchecked. No measured shift was compared for Ag. No measured shift was compared for Be.", "limits": "There is no silicon channel, gate metal or fixed charge, and the layer was put at the interface by hand. The potentials have no explicit long-range electrostatics. PET-MAD's energies favour large dipoles more than r²SCAN's do, so it probably exaggerates differences between layers. The slab's free faces can set its gap. The melt's height is fixed by an assumed volume for each oxide, which the added thickness mostly repeats.", "note": "This is one small glass. Its step scatters from glass to glass by 0.6 to 1.2 V, depending on the layer, so only the mean of many is a prediction. A state's shares are as the DFT code divides it among the atoms, and another division would give other shares.", "zero_of_the_shifts": "The blank only adds HfO₂ to HfO₂, which should shift nothing, yet its vacuum step lies 0.26 ± 0.05 V from that of the stack with no layer, for an unknown cause. So the zero of these shifts is unsure by about that much, and those from the blank were mostly more negative than the measured ones.", "threshold_shift_of_all_cells_V": {"mean": -0.872, "standard_error": 0.078, "cells": 122, "mean_from_the_stack_with_no_layer": -0.612}, "r2SCAN": {"vacuum_step_hafnia_less_silica_eV": -0.278, "slab_gap_eV": 2.745, "highest_filled_state_shares": {"O": 0.55, "Si": 0.03, "Hf": 0.0, "Ag": 0.42, "Be": 0.0}, "lowest_empty_state_shares": {"O": 0.44, "Si": 0.06, "Hf": 0.02, "Ag": 0.47, "Be": 0.0}, "threshold_shift_V": -0.688, "largest_force_left_eV_per_angstrom": 0.092, "dopants": {"Ag": {"effective_coordination_number": 2.7, "oxygen_bond_angstrom": 2.275, "share_of_its_oxygens_on_Si": 0.64, "share_of_its_oxygens_on_Hf": 0.57}, "Be": {"effective_coordination_number": 3.35, "oxygen_bond_angstrom": 1.607, "share_of_its_oxygens_on_Si": 0.5, "share_of_its_oxygens_on_Hf": 0.67}}, "Si_O_Si_bridges": 42, "oxygens_on_one_Si": 12, "O_O_bonds": 0}, "HSE06_on_that_structure": {"vacuum_step_hafnia_less_silica_eV": -0.333, "slab_gap_eV": 3.929}, "structure_from_the_learned_potentials": {"cell_angstrom": [10.5, 10.5, 28.0], "elements": "O Si Si Si O O O Si O O O O O O O Si O O Si Si O O Si O O Si O O Si O Si O Si O Si O O O Si O O O O O Si Si O O O Si O O O O Si O O Si O O O O O Si O Si O Si Si Si O O O O Hf O O O Hf Hf O Hf O Hf Hf O O Hf O O O O Hf O O O O Hf Hf O O O Hf O O Hf O O O O Hf O Hf Hf O O Hf Hf Hf O O O O O O O O O Hf O O Hf Hf Hf Hf O O O O Hf O O O O Ag Ag Ag Be Ag O Ag Ag Be O O O O", "tags": "0001010110010101001110110111000101111000000100001001010101111010110001011212121111122222121211121222222211212221121212112122121111212212112221111111111111111", "positions_angstrom": [[7.743, 0.365, 5.488], [9.655, 6.299, 8.107], [7.18, 1.645, 6.364], [8.471, 6.449, 10.999], [1.966, 5.513, 5.69], [2.727, 4.273, 9.557], [10.245, 7.582, 7.322], [2.072, 8.537, 10.052], [3.361, 8.944, 10.966], [6.762, 8.245, 5.294], [7.498, 1.3, 7.942], [0.537, 0.71, 11.323], [8.402, 5.485, 7.457], [5.836, 9.521, 12.038], [0.429, 5.288, 8.029], [10.078, 8.611, 12.044], [3.124, 0.401, 6.715], [3.268, 7.054, 7.453], [2.761, 10.073, 14.652], [3.078, 5.699, 10.267], [4.607, 5.944, 16.814], [9.973, 4.476, 5.737], [3.988, 6.005, 13.197], [7.223, 7.527, 11.007], [5.882, 6.712, 7.281], [8.91, 2.069, 14.439], [8.642, 9.473, 12.019], [7.275, 10.079, 10.005], [1.796, 0.036, 7.585], [5.55, 1.588, 6.164], [4.544, 6.226, 8.039], [0.651, 8.777, 10.839], [3.195, 3.532, 8.131], [9.211, 6.688, 9.571], [0.133, 2.135, 12.024], [0.286, 2.879, 10.519], [7.362, 2.252, 14.656], [1.057, 1.199, 8.479], [6.973, 10.341, 8.49], [4.412, 6.795, 5.155], [4.245, 4.676, 7.657], [9.366, 8.758, 5.303], [4.045, 2.17, 8.24], [5.159, 4.909, 13.491], [7.913, 9.271, 5.883], [8.308, 4.665, 6.059], [7.144, 5.593, 5.256], [2.264, 9.379, 8.63], [3.161, 5.486, 11.88], [2.872, 6.86, 5.875], [5.365, 10.351, 8.132], [8.056, 4.947, 11.274], [7.734, 9.245, 7.532], [2.05, 6.909, 9.924], [6.051, 6.814, 5.67], [2.83, 1.637, 10.461], [7.751, 3.126, 6.033], [7.217, 9.117, 11.302], [1.26, 2.774, 12.995], [3.647, 10.108, 13.294], [2.5, 8.574, 15.118], [1.903, 3.441, 7.119], [4.451, 7.533, 12.92], [0.908, 4.65, 6.596], [4.516, 6.261, 9.66], [4.306, 9.011, 12.273], [0.64, 10.018, 6.614], [0.274, 8.526, 6.122], [4.538, 0.976, 7.282], [1.321, 1.543, 10.076], [1.712, 7.989, 5.485], [10.492, 8.949, 13.562], [6.292, 4.184, 19.144], [2.202, 5.791, 21.024], [10.277, 2.152, 18.574], [10.175, 2.296, 20.818], [5.644, 7.498, 19.14], [2.203, 9.292, 21.027], [5.03, 2.371, 18.707], [4.363, 5.66, 18.853], [5.639, 3.088, 16.885], [0.384, 5.81, 18.382], [0.95, 6.201, 16.45], [3.669, 9.29, 22.424], [6.333, 0.547, 21.322], [7.448, 2.298, 21.025], [4.92, 5.796, 20.84], [6.333, 7.545, 21.323], [0.974, 0.441, 19.168], [4.964, 0.544, 22.797], [3.243, 5.96, 14.648], [7.779, 4.047, 22.841], [10.065, 9.282, 18.697], [0.723, 3.929, 19.065], [0.951, 1.646, 16.831], [7.446, 9.297, 21.028], [1.382, 0.509, 14.596], [3.668, 2.29, 22.424], [8.925, 2.295, 22.405], [10.218, 7.546, 22.772], [7.777, 0.548, 22.84], [10.174, 5.794, 20.817], [3.667, 5.79, 22.422], [4.92, 9.296, 20.841], [3.701, 3.804, 18.868], [2.351, 0.028, 17.56], [2.52, 7.54, 22.841], [9.035, 0.495, 18.155], [2.521, 4.04, 22.84], [4.964, 7.542, 22.798], [1.089, 0.54, 21.305], [3.32, 8.768, 17.732], [2.774, 7.036, 16.402], [1.088, 4.04, 21.303], [8.485, 8.508, 17.834], [2.52, 0.54, 22.845], [4.886, 4.453, 15.497], [8.925, 5.794, 22.405], [1.475, 2.566, 14.97], [8.754, 2.935, 17.654], [10.219, 4.042, 22.773], [0.621, 7.629, 19.194], [10.216, 0.545, 22.773], [4.964, 4.044, 22.799], [6.962, 4.997, 15.673], [4.921, 2.297, 20.842], [6.192, 0.588, 19.238], [0.547, 9.601, 16.881], [5.09, 9.381, 18.672], [2.585, 6.262, 18.339], [2.203, 2.289, 21.027], [7.556, 4.404, 17.525], [1.088, 7.541, 21.303], [8.924, 9.295, 22.405], [7.878, 9.964, 16.726], [7.447, 5.796, 21.026], [8.131, 8.92, 15.003], [10.007, 3.107, 15.034], [7.778, 7.545, 22.839], [6.333, 4.046, 21.323], [10.174, 9.295, 20.818], [3.484, 0.42, 15.853], [3.769, 0.758, 18.658], [5.978, 9.721, 16.915], [5.552, 1.199, 15.26], [10.38, 6.889, 14.69], [8.732, 3.481, 9.686], [0.301, 0.308, 15.876], [7.593, 4.549, 13.404], [9.227, 2.0, 12.806], [3.609, 2.658, 12.22], [7.585, 6.946, 15.297], [9.257, 9.593, 14.252], [9.582, 7.036, 12.07], [3.255, 3.294, 15.224], [9.357, 0.534, 15.121], [8.972, 5.683, 17.934]]}, "structure_after_r2SCAN": {"cell_angstrom": [10.5, 10.5, 28.0], "elements": "O Si Si Si O O O Si O O O O O O O Si O O Si Si O O Si O O Si O O Si O Si O Si O Si O O O Si O O O O O Si Si O O O Si O O O O Si O O Si O O O O O Si O Si O Si Si Si O O O O Hf O O O Hf Hf O Hf O Hf Hf O O Hf O O O O Hf O O O O Hf Hf O O O Hf O O Hf O O O O Hf O Hf Hf O O Hf Hf Hf O O O O O O O O O Hf O O Hf Hf Hf Hf O O O O Hf O O O O Ag Ag Ag Be Ag O Ag Ag Be O O O O", "tags": "0001010110010101001110110111000101111000000100001001010101111010110001011212121111122222121211121222222211212221121212112122121111212212112221111111111111111", "positions_angstrom": [[7.743, 0.365, 5.488], [9.655, 6.299, 8.107], [7.18, 1.645, 6.364], [8.464, 6.467, 10.994], [1.966, 5.513, 5.69], [2.7, 4.304, 9.529], [10.245, 7.582, 7.322], [2.053, 8.544, 10.043], [3.367, 8.89, 10.94], [6.762, 8.245, 5.294], [7.498, 1.3, 7.942], [0.617, 0.732, 11.317], [8.402, 5.485, 7.457], [5.827, 9.522, 12.015], [0.429, 5.288, 8.029], [10.069, 8.621, 12.042], [3.124, 0.401, 6.715], [3.268, 7.054, 7.453], [2.723, 10.074, 14.595], [3.018, 5.74, 10.224], [4.58, 5.944, 16.758], [9.973, 4.476, 5.737], [3.936, 5.991, 13.141], [7.224, 7.548, 10.97], [5.882, 6.712, 7.281], [8.901, 2.073, 14.404], [8.639, 9.487, 12.0], [7.282, 10.101, 10.002], [1.796, 0.036, 7.585], [5.55, 1.588, 6.164], [4.544, 6.226, 8.039], [0.644, 8.789, 10.84], [3.195, 3.532, 8.131], [9.214, 6.684, 9.569], [0.177, 2.144, 12.025], [0.27, 2.891, 10.514], [7.349, 2.264, 14.591], [1.057, 1.199, 8.479], [6.973, 10.341, 8.49], [4.412, 6.795, 5.155], [4.245, 4.676, 7.657], [9.366, 8.758, 5.303], [4.045, 2.17, 8.24], [4.998, 4.76, 13.368], [7.913, 9.271, 5.883], [8.308, 4.665, 6.059], [7.144, 5.593, 5.256], [2.264, 9.379, 8.63], [3.037, 5.564, 11.839], [2.872, 6.86, 5.875], [5.365, 10.351, 8.132], [8.021, 4.977, 11.288], [7.734, 9.245, 7.532], [1.988, 6.927, 9.844], [6.051, 6.814, 5.67], [2.843, 1.763, 10.422], [7.751, 3.126, 6.033], [7.214, 9.13, 11.292], [1.299, 2.807, 12.98], [3.622, 10.054, 13.249], [2.468, 8.582, 15.09], [1.903, 3.441, 7.119], [4.512, 7.483, 12.863], [0.908, 4.65, 6.596], [4.483, 6.276, 9.657], [4.31, 8.974, 12.249], [0.64, 10.018, 6.614], [0.274, 8.526, 6.122], [4.538, 0.976, 7.282], [1.335, 1.594, 10.063], [1.712, 7.989, 5.485], [10.482, 8.967, 13.551], [6.301, 4.176, 19.068], [2.192, 5.785, 20.954], [10.25, 2.147, 18.518], [10.165, 2.29, 20.747], [5.633, 7.498, 19.065], [2.193, 9.286, 20.956], [5.016, 2.36, 18.643], [4.339, 5.65, 18.795], [5.608, 3.087, 16.806], [0.357, 5.799, 18.33], [0.926, 6.201, 16.398], [3.658, 9.284, 22.354], [6.323, 0.541, 21.252], [7.438, 2.293, 20.955], [4.91, 5.791, 20.77], [6.323, 7.539, 21.252], [0.962, 0.429, 19.101], [4.953, 0.538, 22.727], [3.232, 5.996, 14.595], [7.769, 4.041, 22.771], [10.042, 9.273, 18.636], [0.703, 3.919, 18.991], [0.905, 1.623, 16.777], [7.435, 9.291, 20.957], [1.354, 0.514, 14.537], [3.658, 2.284, 22.354], [8.915, 2.29, 22.335], [10.207, 7.54, 22.702], [7.767, 0.542, 22.77], [10.164, 5.789, 20.747], [3.657, 5.785, 22.352], [4.91, 9.29, 20.771], [3.701, 3.796, 18.833], [2.335, 0.021, 17.493], [2.51, 7.534, 22.77], [9.02, 0.495, 18.094], [2.51, 4.035, 22.77], [4.954, 7.536, 22.727], [1.078, 0.535, 21.235], [3.299, 8.763, 17.681], [2.748, 7.038, 16.368], [1.078, 4.035, 21.232], [8.447, 8.511, 17.777], [2.51, 0.534, 22.775], [4.83, 4.443, 15.452], [8.915, 5.788, 22.334], [1.445, 2.577, 14.96], [8.719, 2.933, 17.609], [10.209, 4.036, 22.703], [0.591, 7.623, 19.119], [10.206, 0.539, 22.702], [4.954, 4.038, 22.728], [6.909, 5.019, 15.582], [4.911, 2.291, 20.771], [6.182, 0.582, 19.16], [0.517, 9.588, 16.818], [5.07, 9.368, 18.602], [2.563, 6.257, 18.295], [2.193, 2.283, 20.956], [7.536, 4.404, 17.44], [1.078, 7.536, 21.232], [8.914, 9.289, 22.335], [7.86, 9.969, 16.68], [7.437, 5.79, 20.955], [8.108, 8.926, 14.946], [9.979, 3.121, 15.009], [7.768, 7.539, 22.769], [6.323, 4.04, 21.253], [10.163, 9.289, 20.747], [3.458, 0.436, 15.78], [3.754, 0.765, 18.568], [5.954, 9.72, 16.838], [5.594, 1.139, 15.28], [10.301, 6.925, 14.703], [8.663, 3.436, 9.808], [0.281, 0.317, 15.842], [7.568, 4.613, 13.406], [9.258, 1.994, 12.777], [3.677, 2.969, 12.02], [7.518, 6.966, 15.199], [9.245, 9.616, 14.23], [9.571, 7.049, 12.06], [3.134, 3.393, 15.383], [9.337, 0.541, 15.085], [8.949, 5.676, 17.848]]}, "run_times": ["melt and quench of 2 cells with the learned potential PET-MAD, 64 runs (157 atoms): 2,013 to 5,368 s each on 4 vCPUs (AMD EPYC, Intel Xeon).", "r²SCAN relaxation, 124 runs (157 atoms): 107 to 749 s each on 16 vCPUs (AMD EPYC, Intel Xeon).", "HSE06 single point, 4 runs (157 atoms): 592 to 692 s each on 16 vCPUs (AMD EPYC)."]}